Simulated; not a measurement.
{"formula": "Nb6FeRu5", "space_group": "C2/m", "property": "Mössbauer parameters", "of": {"nucleus": "99Ru"}, "method": {"name": "r²SCAN", "program": "dft", "known_error": "In our tests its isomer shifts missed 11 measured ones by 0.06 mm/s on average, of a range of 1.9."}, "notes": ["The parameters are for atoms at rest. Velocities are for the γ ray of 89.4 keV. The coupling is eQVzz, for the excited level's tabulated quadrupole moment Q of +231 mb (Stone, IAEA, INDC(NDS)-0833, 2021). A site's number counts its element's sites in the structure's order.", "The hyperfine field rests on the calculated magnetic order, leaves out its orbital and dipolar parts, which can be as large, and isn't given as a value. In our tests on two oxides, with parallel spins, it was 0.9 and 2.9 times the measured one.", "The isomer shift is against Ru metal, from the density at the nucleus by a straight line that is fitted to the measured shifts of 11 sites. Four of those are complex ions, which we calculated in salts of our own choice. We haven't compared this nucleus's calculated couplings with measured ones.", "The gradients are those of the magnetic state, whose order, uneven filling of the orbitals or slight distortion can give a site a gradient or an asymmetry that the structure's symmetry forbids.", "Where the asymmetry is near 1, the signs and Vzz's axis say little.", "The remaining notes are on the crystal's structure and ground state.", "The crystal's structure is within 0.1 Å of space group Immm.", "r²SCAN puts the magnetic metals Cr, Fe and Co too low in energy beside many of their compounds, so one that has been made can seem unstable, most of all where that element is among its competing phases.", "r²SCAN can give a metal moments that are too large, or that the real one lacks, and can choose the wrong order."], "caution": "The crystal's structure or ground state is in some doubt; see the notes after the results.", "structure": {"cell": {"a": 14.159, "b": 6.275, "c": 4.429, "beta": 107.91}, "sites": [["Nb", "4g", 0, 0.2377, 0], ["Nb", "8j", 0.1611, 0.2439, 0.6627], ["Fe", "2c", 0, 0, 0.5], ["Ru", "2d", 0, 0.5, 0.5], ["Ru", "4i", 0.1773, 0, 0.1809], ["Ru", "4i", 0.3337, 0, 0.8332]], "relaxed_in": "r²SCAN", "starting_structure": "a calculated one from the Alexandria database"}, "values": {"sites": {"Ru1": {"isomer_shift_mm_per_s": 0.1, "quadrupole_coupling_mm_per_s": -0.41, "Vzz_1e21_V_per_m2": -5.26, "asymmetry": 0.26, "Vzz_axis": "along b", "contact_hyperfine_field_T": null}, "Ru2": {"isomer_shift_mm_per_s": 0.08, "quadrupole_coupling_mm_per_s": 0.29, "Vzz_1e21_V_per_m2": 3.79, "asymmetry": 0.59, "Vzz_axis": "along b", "contact_hyperfine_field_T": null}, "Ru3": {"isomer_shift_mm_per_s": 0.0, "quadrupole_coupling_mm_per_s": 0.08, "Vzz_1e21_V_per_m2": 1.09, "asymmetry": 0.84, "Vzz_axis": "along b", "contact_hyperfine_field_T": null}}, "mean_isomer_shift_mm_per_s": 0.05}, "ground_state": {"method": "r²SCAN", "program": "dft", "energy_above_hull_meV_per_atom": 65, "magnetic_order": "antiferromagnetic", "kind_of_order_is_decided_in_this_method": false}, "notes_on_the_results": {"notes": ["At Ru1 the calculation gives a contact hyperfine field of size 5.0 T.", "At Ru2 the calculation gives a contact hyperfine field of size 1.3 T.", "At Ru3, a coarser mesh of k-points changes the quadrupole coupling by 0.01 mm/s.", "At Ru3 the calculation gives a contact hyperfine field of size 1.8 T.", "By Löwdin's projections, Ru1's d orbitals hold 7.29 electrons, and dxy + dx²−y² − (dxz + dyz)/2 − dz² is −0.02, with z along the axis of Vzz; Ru2's d orbitals hold 7.30 electrons, and dxy + dx²−y² − (dxz + dyz)/2 − dz² is +0.02, with z along the axis of Vzz; Ru3's d orbitals hold 7.31 electrons, and dxy + dx²−y² − (dxz + dyz)/2 − dz² is +0.01, with z along the axis of Vzz. These counts move charge from anions to cations, so they compare only between sites with like neighbours, and to about 0.03 electron. A positive imbalance makes Vzz more positive, but uneven p orbitals, which aren't counted, often outweigh it.", "The remaining notes are on the crystal's structure and ground state.", "The magnetic order is undecided, since the lowest states are too close to rank with confidence."]}, "run_times": {"this_property": ["r²SCAN single point with electric field gradients, 2 runs (24 atoms, spin-polarised): 1.9 min (240 k-points) and 3.1 min (525 k-points) on 16 vCPUs (Intel Xeon).", "r²SCAN single point (24 atoms, 240 k-points, spin-polarised): 2.0 min on 16 vCPUs (AMD EPYC).", "Together these used 1.9 vCPU-hours."]}}